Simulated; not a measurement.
{"series": "Defects on a site of Al in θ-phase CuAl2", "what_changes": "the guest", "about": "These values are gathered from the members' own records, and the series may have further members that aren't given here. A pair of members is compared in the methods that have both. The methods disagree on it if two put it in opposite orders, each by more than any stated margin, and it's otherwise too close to tell if one is within that margin. Signs are counted likewise. A percentage is null where the mean size is within the margin. Agreement between methods doesn't show that they're right.", "quantities": [{"quantity": "the relaxation volume, in Å³", "methods_and_checks": ["Plane-wave PAW DFT, from supercells' stresses, with each method on its own lattice. On about 4×4×4 k-points the main method (PBEsol, or RPBE in Fe, Co and Ni) missed 63 measured volumes of solutes and vacancies in elemental metals by just over 25% of their mean size on average, with every clear sign right, which narrowly fails a mark that was set beforehand. It was worst in iron and for both vacancies that were checked, whose contractions came out about twice the measured ones. No compound was checked. The series' departures from straight lines depend on the k-mesh, and are unsure."], "members": [{"member": "Ag on a site of Al", "PBEsol": 0.9, "r²SCAN": 1.7, "RPBE": 2.4}, {"member": "Au on a site of Al", "PBEsol": 0.6, "r²SCAN": 1.1, "RPBE": 1.7}, {"member": "Cd on a site of Al", "PBEsol": 5.1, "r²SCAN": 5.8, "RPBE": 6.8}, {"member": "Co on a site of Al", "PBEsol": -8.6, "r²SCAN": -6.0, "RPBE": -7.6}, {"member": "Cr on a site of Al", "PBEsol": -3.4, "r²SCAN": -0.9, "RPBE": -1.9}, {"member": "Cu on a site of Al", "PBEsol": -4.6, "r²SCAN": -4.3, "RPBE": -3.8}, {"member": "Fe on a site of Al", "PBEsol": -6.4, "r²SCAN": -4.2, "RPBE": -5.3}, {"member": "Ga on a site of Al", "PBEsol": 0.4, "r²SCAN": 0.6, "RPBE": 1.1}, {"member": "Ge on a site of Al", "PBEsol": 0.9, "r²SCAN": 1.4, "RPBE": 1.4}, {"member": "Hf on a site of Al", "PBEsol": 4.6, "r²SCAN": 6.2, "RPBE": 5.3}, {"member": "In on a site of Al", "PBEsol": 7.3, "r²SCAN": 7.8, "RPBE": 8.8}, {"member": "Ir on a site of Al", "PBEsol": -5.6, "r²SCAN": -5.1, "RPBE": -5.6}, {"member": "Li on a site of Al", "PBEsol": -0.7, "r²SCAN": 0.1, "RPBE": 0.0}, {"member": "Mg on a site of Al", "PBEsol": 3.7, "r²SCAN": 4.0, "RPBE": 4.4}, {"member": "Mn on a site of Al", "PBEsol": -4.0, "r²SCAN": -1.2, "RPBE": -2.4}, {"member": "Mo on a site of Al", "PBEsol": -3.4, "r²SCAN": -2.3, "RPBE": -3.6}, {"member": "Nb on a site of Al", "PBEsol": 0.1, "r²SCAN": 1.9, "RPBE": 0.3}, {"member": "Ni on a site of Al", "PBEsol": -7.4, "r²SCAN": -7.1, "RPBE": -6.8}, {"member": "P on a site of Al", "PBEsol": -2.4, "r²SCAN": -1.3, "RPBE": -2.3}, {"member": "Pd on a site of Al", "PBEsol": -3.3, "r²SCAN": -2.6, "RPBE": -2.5}, {"member": "Pt on a site of Al", "PBEsol": -3.4, "r²SCAN": -2.9, "RPBE": -2.9}, {"member": "Re on a site of Al", "PBEsol": -5.5, "r²SCAN": -4.8, "RPBE": -5.9}, {"member": "Rh on a site of Al", "PBEsol": -5.6, "r²SCAN": -4.9, "RPBE": -5.2}, {"member": "Ru on a site of Al", "PBEsol": -6.2, "r²SCAN": -5.5, "RPBE": -6.1}, {"member": "S on a site of Al", "PBEsol": 0.0, "r²SCAN": 1.5, "RPBE": 0.9}, {"member": "Sb on a site of Al", "PBEsol": 9.1, "r²SCAN": 9.9, "RPBE": 10.1}, {"member": "Sc on a site of Al", "PBEsol": 5.5, "r²SCAN": 7.2, "RPBE": 6.8}, {"member": "Si on a site of Al", "PBEsol": -2.1, "r²SCAN": -1.7, "RPBE": -2.3}, {"member": "Sn on a site of Al", "PBEsol": 8.3, "r²SCAN": 8.9, "RPBE": 9.4}, {"member": "Ta on a site of Al", "PBEsol": -0.1, "r²SCAN": 0.8, "RPBE": -0.2}, {"member": "Ti on a site of Al", "PBEsol": -0.7, "r²SCAN": 0.3, "RPBE": -0.4}, {"member": "W on a site of Al", "PBEsol": -3.5, "r²SCAN": -2.7, "RPBE": -3.9}, {"member": "Y on a site of Al", "PBEsol": 13.0, "r²SCAN": 15.3, "RPBE": 14.8}, {"member": "Zn on a site of Al", "PBEsol": -1.2, "r²SCAN": -0.9, "RPBE": -0.2}, {"member": "Zr on a site of Al", "PBEsol": 5.8, "r²SCAN": 7.8, "RPBE": 6.5}, {"member": "a vacancy of Al", "PBEsol": -4.6, "r²SCAN": -3.9, "RPBE": -4.1}, {"member": "vanadium on a site of Al", "PBEsol": -4.0, "r²SCAN": -1.3, "RPBE": -2.6}], "agreement": {"margin": 0.7, "all methods": {"on_each_member's_sign": {"agree": 29, "disagree": 0, "too_close_to_tell": 8}, "on_each_pair's_order": {"agree": 562, "disagree": 5, "too_close_to_tell": 99}}, "r²SCAN against PBEsol": {"on_each_member's_sign": {"agree": 30, "disagree": 0, "too_close_to_tell": 7}, "on_each_pair's_order": {"agree": 577, "disagree": 3, "too_close_to_tell": 86}, "mean_difference": 1.08, "mean_absolute_difference_as_percent_of_the_mean_size": 26.4, "mean_absolute_difference_in_changes_between_members_as_percent_of_their_mean_size": 14.7}, "RPBE against PBEsol": {"on_each_member's_sign": {"agree": 29, "disagree": 0, "too_close_to_tell": 8}, "on_each_pair's_order": {"agree": 581, "disagree": 0, "too_close_to_tell": 85}, "mean_difference": 0.716, "mean_absolute_difference_as_percent_of_the_mean_size": 19.1, "mean_absolute_difference_in_changes_between_members_as_percent_of_their_mean_size": 12.2}}}]}